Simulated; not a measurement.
{"material": "amorphous SiO₂/largely crystalline HfO₂ with an oxide layer of 75% Pr and 25% Sr", "family": "dipole layers between amorphous silica and largely crystalline hafnia", "design": {"dopant": "Sr", "codopant": "Pr", "share": 75}, "added_cations_1e14_per_cm2": {"Pr": 5.44, "Sr": 1.81}, "method": "Learned potentials made this structure. NEP89 quenched the two films, and PET-MAD relaxed them, and then, with every mass set to 25 u, melted the middle of the stack at 5000 K, held it at 3200 K for 4.5 ps, cooled it to 1400 K in 9 ps and then to 100 K, and relaxed it. r²SCAN in our DFT code at 500 eV (PAW, Γ point, dipole correction) then relaxed it for up to 12 steps, towards 0.12 eV/Å. Atoms tagged 0 stayed where the potentials put them, and those tagged 2 moved as one body. The undoped stacks' and crystalline oxides' values were calculated beforehand in our DFT code, with the same PAW files. A threshold shift is the vacuum step of a blank, which is the same stack with a layer of HfO₂, less this stack's. The learned potential is poor for open 4f shells, so it melted La in place of Pr, and only the DFT relaxation tells the two apart. There Pr is trivalent, with its 4f electrons held in the core, so their levels are left out of the gap.", "check_against_measurements": "This method missed its check: for six elements, differences between mean shifts were 0.32 V off, where 0.25 was allowed and predicting no change gives 0.44. That supports a large change's direction, and not its size. The other quantities are unchecked. No measured shift was compared for Pr. Measured with Sr alone, in other stacks: the most negative of five caps of unknown dose (Kirsch et al., Applied Physics Letters, 2008), whose shifts were 0.25 to 0.6 V in size (Sivasubramani et al., VLSI Symposium 2007).", "limits": "There is no silicon channel, gate metal or fixed charge, and the layer was put at the interface by hand. The potentials have no explicit long-range electrostatics. PET-MAD's energies favour large dipoles more than r²SCAN's do, so it probably exaggerates differences between layers. The slab's free faces can set its gap. The melt's height is fixed by an assumed volume for each oxide, which the added thickness mostly repeats.", "note": "This is one small glass. Its step scatters from glass to glass by 0.6 to 1.2 V, depending on the layer, so only the mean of many is a prediction. A state's shares are as our DFT code divides it among the atoms, and another division would give other shares.", "caution": "Some of these results are doubtful; see the notes after them.", "zero_of_the_shifts": "The blank only adds HfO₂ to HfO₂, which should shift nothing, yet its vacuum step lies 0.26 ± 0.05 V from that of the stack with no layer, for an unknown cause. So the zero of these shifts is unsure by about that much, and those from the blank were mostly more negative than the measured ones.", "threshold_shift_of_all_cells_V": {"mean": -0.801, "standard_error": 0.067, "cells": 128, "mean_from_the_stack_with_no_layer": -0.536}, "r2SCAN": {"vacuum_step_hafnia_less_silica_eV": -0.796, "slab_gap_eV": 4.23, "highest_filled_state_shares": {"O": 0.95, "Si": 0.0, "Hf": 0.04, "Sr": 0.0, "Pr": 0.01}, "lowest_empty_state_shares": {"O": 0.39, "Si": 0.0, "Hf": 0.6, "Sr": 0.0, "Pr": 0.0}, "threshold_shift_V": -0.481, "largest_force_left_eV_per_angstrom": 0.365, "dopants": {"Pr": {"effective_coordination_number": 6.32, "oxygen_bond_angstrom": 2.439, "share_of_its_oxygens_on_Si": 0.65, "share_of_its_oxygens_on_Hf": 0.58}, "Sr": {"effective_coordination_number": 5.74, "oxygen_bond_angstrom": 2.596, "share_of_its_oxygens_on_Si": 0.75, "share_of_its_oxygens_on_Hf": 0.58}}, "Si_O_Si_bridges": 38, "oxygens_on_one_Si": 20, "O_O_bonds": 0}, "structure_from_the_learned_potentials": {"cell_angstrom": [10.5, 10.5, 30.0], "elements": "O O O O O O Si O Si Si Si O O O O O Si Si Si O O O O O O Si Si Si O O O Si O O O O Si O O O O Si O O O O Si Si O O Si Si O O Si O O O O O Si Si Si Si O O O Si O O O Si O O Hf O O Hf Hf Hf O O O Hf O O O O Hf O O O Hf O O Hf O O O O Hf O Hf O O Hf O O O O O O Hf Hf Hf O Hf Hf O O O Hf Hf O Hf O O O Hf O Hf O O O O O O O O Hf Hf O O Hf O O Sr O O Pr O Pr Pr O O O O Pr Pr O Pr Sr O", "tags": "0100011001001011101011011001110111101000011011110111000011000001101010102222111211211221221221212221112212222111221111111222111212112121212222111111111111111111111", "positions_angstrom": [[2.609, 7.785, 8.518], [7.727, 8.327, 12.452], [5.663, 5.964, 8.735], [4.306, 8.141, 6.57], [8.296, 1.01, 6.406], [6.447, 9.861, 10.702], [0.904, 3.823, 12.276], [8.242, 5.737, 7.73], [5.286, 4.387, 8.669], [0.646, 6.974, 12.228], [10.488, 8.053, 6.684], [6.395, 3.799, 7.659], [2.852, 2.298, 15.853], [2.153, 3.563, 5.95], [5.358, 3.91, 10.163], [3.673, 7.302, 14.907], [6.01, 0.503, 15.718], [8.825, 5.439, 6.244], [1.258, 7.333, 9.356], [3.838, 4.085, 8.007], [5.012, 1.402, 10.381], [5.519, 1.946, 15.05], [0.274, 1.742, 6.24], [1.135, 5.399, 12.535], [4.909, 6.749, 12.708], [6.728, 1.001, 6.737], [0.624, 3.317, 6.484], [1.602, 2.756, 16.807], [9.453, 1.327, 10.88], [1.937, 2.83, 12.997], [6.477, 1.127, 8.365], [5.803, 0.188, 9.525], [7.017, 4.579, 16.886], [9.326, 3.892, 9.974], [4.887, 2.953, 12.449], [6.797, 8.0, 7.754], [0.349, 4.257, 9.502], [1.538, 8.068, 6.166], [9.853, 0.628, 8.434], [2.889, 5.972, 6.495], [6.051, 10.086, 6.313], [4.568, 6.144, 14.145], [1.101, 10.472, 10.27], [4.785, 4.361, 5.59], [0.66, 7.643, 13.686], [0.899, 5.751, 9.477], [5.74, 2.722, 11.151], [10.029, 0.096, 9.966], [9.567, 6.902, 5.946], [1.47, 7.684, 10.953], [8.944, 2.82, 11.164], [8.51, 7.956, 11.089], [9.976, 4.324, 5.914], [4.895, 9.647, 8.634], [7.15, 6.618, 8.547], [6.222, 2.207, 5.753], [8.681, 5.842, 15.14], [9.648, 6.899, 11.622], [7.487, 4.775, 5.481], [0.604, 3.731, 8.038], [3.409, 4.463, 6.473], [5.507, 8.925, 7.316], [6.265, 3.812, 6.039], [7.324, 5.891, 15.937], [3.935, 4.651, 14.486], [0.049, 7.833, 8.336], [9.826, 3.371, 12.452], [2.859, 7.511, 6.934], [7.703, 7.068, 9.993], [9.984, 9.557, 6.335], [1.259, 3.482, 10.66], [9.77, 0.587, 6.827], [8.915, 3.634, 22.505], [1.922, 8.885, 22.512], [7.166, 10.298, 22.991], [3.666, 1.239, 24.519], [0.044, 4.764, 20.855], [3.797, 2.323, 13.992], [1.992, 3.606, 20.328], [5.417, 2.386, 24.093], [5.74, 7.15, 19.361], [7.199, 0.857, 16.79], [3.671, 8.93, 24.47], [10.49, 0.787, 18.978], [4.639, 10.398, 16.386], [1.918, 6.163, 22.703], [7.168, 6.489, 24.515], [0.313, 6.885, 17.291], [7.167, 5.048, 22.989], [1.918, 3.635, 22.508], [5.568, 2.152, 18.563], [5.42, 3.632, 22.506], [3.667, 10.298, 22.994], [7.247, 4.741, 20.728], [8.917, 8.883, 22.509], [7.173, 5.761, 18.857], [0.169, 6.489, 24.517], [5.416, 0.911, 22.705], [7.168, 1.24, 24.515], [0.35, 2.328, 20.224], [10.474, 6.124, 19.064], [0.399, 7.685, 20.254], [8.916, 2.386, 24.09], [3.669, 3.68, 24.464], [3.772, 5.941, 17.258], [1.92, 7.634, 24.095], [1.918, 0.912, 22.704], [0.167, 1.24, 24.517], [3.669, 6.487, 24.515], [8.549, 7.061, 19.6], [3.581, 7.487, 20.933], [3.717, 4.774, 20.898], [0.167, 10.3, 22.993], [3.668, 5.048, 22.989], [9.043, 8.803, 20.427], [8.801, 2.068, 18.722], [5.375, 3.237, 20.408], [3.773, 6.19, 19.337], [9.01, 4.669, 18.693], [8.911, 9.993, 18.799], [3.59, 2.303, 20.414], [5.418, 7.635, 24.091], [1.918, 2.386, 24.093], [0.167, 8.931, 24.468], [5.227, 8.783, 20.43], [3.358, 8.25, 18.668], [7.136, 2.119, 20.593], [8.917, 0.91, 22.702], [2.072, 8.83, 20.332], [5.416, 8.883, 22.506], [7.141, 0.8, 18.929], [7.177, 9.751, 20.812], [5.418, 6.16, 22.7], [3.69, 10.108, 20.818], [7.165, 8.931, 24.465], [2.419, 2.994, 18.217], [7.168, 3.682, 24.467], [3.614, 0.596, 13.02], [0.164, 3.682, 24.464], [0.167, 5.05, 22.99], [8.918, 7.635, 24.094], [8.918, 6.162, 22.703], [0.108, 10.135, 20.864], [8.921, 3.389, 20.36], [9.233, 9.247, 10.381], [6.514, 9.817, 14.688], [8.874, 8.206, 14.578], [1.638, 10.182, 18.813], [0.834, 4.026, 16.196], [4.729, 3.857, 16.828], [5.988, 6.172, 15.039], [3.648, 0.718, 18.453], [2.615, 1.289, 11.112], [1.882, 5.371, 19.2], [5.316, 4.702, 18.967], [0.495, 1.601, 17.115], [7.228, 7.061, 17.081], [4.943, 8.101, 16.846], [1.622, 6.208, 15.654], [7.343, 2.716, 11.387], [5.505, 8.985, 12.67], [8.978, 3.13, 16.518], [5.64, 9.887, 18.782]]}, "structure_after_r2SCAN": {"cell_angstrom": [10.5, 10.5, 30.0], "elements": "O O O O O O Si O Si Si Si O O O O O Si Si Si O O O O O O Si Si Si O O O Si O O O O Si O O O O Si O O O O Si Si O O Si Si O O Si O O O O O Si Si Si Si O O O Si O O O Si O O Hf O O Hf Hf Hf O O O Hf O O O O Hf O O O Hf O O Hf O O O O Hf O Hf O O Hf O O O O O O Hf Hf Hf O Hf Hf O O O Hf Hf O Hf O O O Hf O Hf O O O O O O O O Hf Hf O O Hf O O Sr O O Pr O Pr Pr O O O O Pr Pr O Pr Sr O", "tags": "0100011001001011101011011001110111101000011011110111000011000001101010102222111211211221221221212221112212222111221111111222111212112121212222111111111111111111111", "positions_angstrom": [[2.609, 7.785, 8.518], [7.827, 8.324, 12.489], [5.663, 5.964, 8.735], [4.306, 8.141, 6.57], [8.296, 1.01, 6.406], [6.577, 9.899, 10.63], [0.911, 3.738, 12.288], [8.242, 5.737, 7.73], [5.286, 4.387, 8.669], [0.652, 6.905, 12.142], [10.488, 8.053, 6.684], [6.395, 3.799, 7.659], [2.948, 2.615, 15.675], [2.153, 3.563, 5.95], [5.392, 3.882, 10.148], [4.102, 7.798, 14.428], [6.139, 0.908, 15.373], [8.825, 5.439, 6.244], [1.256, 7.301, 9.331], [3.838, 4.085, 8.007], [4.996, 1.368, 10.353], [5.726, 2.309, 14.597], [0.274, 1.742, 6.24], [1.113, 5.329, 12.492], [4.956, 6.824, 12.252], [6.728, 1.001, 6.737], [0.624, 3.317, 6.484], [1.607, 3.186, 16.435], [9.326, 1.294, 10.859], [1.922, 2.664, 12.957], [6.477, 1.127, 8.365], [5.824, 0.182, 9.507], [7.077, 4.903, 16.608], [9.294, 3.862, 9.999], [4.598, 2.875, 12.324], [6.797, 8.0, 7.754], [0.314, 4.232, 9.511], [1.538, 8.068, 6.166], [9.853, 0.628, 8.434], [2.889, 5.972, 6.495], [6.051, 10.086, 6.313], [4.584, 6.362, 13.714], [1.062, 10.514, 10.288], [4.785, 4.361, 5.59], [0.764, 7.694, 13.534], [0.876, 5.721, 9.451], [5.674, 2.699, 11.172], [9.993, 0.09, 9.973], [9.567, 6.902, 5.946], [1.491, 7.639, 10.91], [8.881, 2.794, 11.194], [8.534, 7.929, 11.099], [9.976, 4.324, 5.914], [4.895, 9.647, 8.634], [7.15, 6.618, 8.547], [6.222, 2.207, 5.753], [8.718, 5.927, 14.777], [9.667, 6.824, 11.538], [7.487, 4.775, 5.481], [0.604, 3.731, 8.038], [3.409, 4.463, 6.473], [5.507, 8.925, 7.316], [6.265, 3.812, 6.039], [7.307, 6.055, 15.447], [3.575, 5.178, 14.211], [0.049, 7.833, 8.336], [9.82, 3.294, 12.471], [2.859, 7.511, 6.934], [7.692, 7.071, 9.992], [9.984, 9.557, 6.335], [1.235, 3.434, 10.648], [9.77, 0.587, 6.827], [8.924, 4.151, 22.024], [1.931, 9.402, 22.03], [7.174, 10.816, 22.509], [3.674, 1.756, 24.038], [0.079, 5.299, 20.376], [3.811, 1.948, 13.933], [1.974, 4.146, 19.865], [5.426, 2.903, 23.612], [5.767, 7.676, 18.804], [7.285, 1.303, 16.433], [3.679, 9.447, 23.989], [10.494, 1.302, 18.562], [4.584, 10.996, 15.835], [1.927, 6.68, 22.221], [7.177, 7.007, 24.033], [0.204, 7.4, 16.738], [7.175, 5.566, 22.508], [1.926, 4.152, 22.026], [5.571, 2.656, 18.11], [5.429, 4.149, 22.025], [3.675, 10.815, 22.512], [7.246, 5.286, 20.24], [8.925, 9.4, 22.027], [7.173, 6.212, 18.388], [0.177, 7.006, 24.035], [5.424, 1.429, 22.223], [7.176, 1.757, 24.034], [0.333, 2.841, 19.818], [10.47, 6.65, 18.528], [0.399, 8.207, 19.726], [8.925, 2.904, 23.609], [3.677, 4.198, 23.983], [3.851, 6.499, 16.78], [1.928, 8.151, 23.613], [1.926, 1.43, 22.222], [0.175, 1.758, 24.036], [3.678, 7.005, 24.034], [8.537, 7.6, 19.02], [3.614, 8.002, 20.447], [3.698, 5.3, 20.418], [0.176, 10.817, 22.512], [3.676, 5.566, 22.507], [9.06, 9.287, 19.948], [8.81, 2.574, 18.29], [5.353, 3.751, 19.931], [3.78, 6.699, 18.846], [9.052, 5.175, 18.243], [8.933, 10.5, 18.365], [3.591, 2.818, 19.983], [5.427, 8.152, 23.609], [1.926, 2.903, 23.611], [0.175, 9.448, 23.987], [5.237, 9.284, 19.938], [3.361, 8.776, 18.19], [7.137, 2.659, 20.158], [8.926, 1.427, 22.221], [2.081, 9.344, 19.846], [5.424, 9.4, 22.024], [7.157, 1.319, 18.533], [7.172, 10.272, 20.324], [5.427, 6.678, 22.219], [3.712, 10.62, 20.323], [7.173, 9.449, 23.984], [2.338, 3.451, 17.872], [7.176, 4.2, 23.985], [3.647, 0.339, 12.859], [0.173, 4.199, 23.982], [0.176, 5.567, 22.508], [8.926, 8.152, 23.612], [8.927, 6.679, 22.221], [0.116, 10.635, 20.398], [8.95, 3.905, 19.893], [9.264, 9.206, 10.365], [6.561, 10.056, 14.565], [9.134, 8.35, 14.763], [1.636, 10.701, 18.354], [0.942, 4.458, 15.739], [4.793, 4.357, 16.282], [5.968, 5.834, 14.535], [3.665, 1.237, 18.046], [2.626, 1.337, 11.014], [1.883, 5.906, 18.65], [5.281, 5.206, 18.488], [0.462, 2.06, 16.658], [7.158, 7.407, 16.373], [5.049, 8.637, 16.436], [1.87, 6.576, 15.32], [7.272, 2.71, 11.489], [5.604, 9.034, 12.562], [9.04, 3.557, 15.97], [5.641, 10.392, 18.267]]}, "notes_on_the_results": {"known_limit": "Where our DFT code holds a lanthanide's 4f shell in the core, it uses pslibrary's PAW files with an added f projector. That projector was set by agreement with VASP, so a repeat in VASP isn't wholly independent. "}, "run_times": ["melt and quench of 2 cells with the learned potential PET-MAD, 64 runs (163 atoms): 2,326 to 5,967 s each on 4 vCPUs (AMD EPYC, Intel Xeon).", "r²SCAN relaxation in our DFT code, 128 runs (163 atoms): 181 to 1,067 s each on 16 vCPUs (AMD EPYC, Intel Xeon).", "HSE06 single point in our DFT code, 4 runs (163 atoms): 485 to 1,467 s each on 16 vCPUs (AMD EPYC, Intel Xeon)."]}